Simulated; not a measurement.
{"formula": "HgThV2O8", "space_group": "I-4m2", "property": "refractive index and optical absorption", "method": {"name": "r²SCAN by independent particles, moved to HSE06's gap, without excitons, local fields, phonons or spin–orbit coupling", "program": "dft", "known_error": "In our tests on 54 crystals with direct gaps over 1.2 eV, it missed the refractive index measured below the gap by 3% on average, while Abbe numbers were about a quarter too high, and absorption near the edge was often only half the measured."}, "notes": ["If p, d or f levels of Hg form a band edge, spin–orbit coupling mixes them, which can brighten a weak or forbidden transition, though not one that parity forbids, and can shrink the spread between polarisations.", "The onsets share the error of HSE06's gap. In our tests on 35 oxides of early transition metals to which it gave over 4 eV, HSE06's gap was always wider than the measured one, mostly an edge of absorption, by 1.0 eV on average.", "The remaining notes are on the crystal's structure and ground state.", "In our tests on thirteen oxides of pentavalent V, the gap in r²SCAN was from 13% narrower than the measured one to 30% wider, and more often wider."], "structure": {"cell": {"a": 7.234, "c": 6.524}, "sites": [["Hg", "2a", 0, 0, 0], ["Th", "2c", 0, 0.5, 0.25], ["V", "2b", 0, 0, 0.5], ["V", "2d", 0, 0.5, 0.75], ["O", "8i", 0.1883, 0, 0.6576], ["O", "8i", 0.3203, 0, 0.0783]], "relaxed_in": "r²SCAN", "starting_structure": "a calculated one, made by putting other elements into a structure from the Materials Project or the Crystallography Open Database and relaxing it with the learned potential PET-OMat"}, "values": {"refractive_index_at_long_wavelengths": 2.13, "electronic_permittivity": 4.52, "refractive_index_at_589_nm": 2.19, "refractive_index_at_589_nm_by_polarisation": {"across c": 2.15, "along c": 2.29}, "birefringence_at_long_wavelengths": 0.128, "birefringence_at_589_nm": 0.14, "abbe_number": 23, "onset_of_direct_absorption_at_1_per_μm_eV": 4.21, "onset_above_band_gap_eV": 0.09, "onset_of_direct_absorption_at_10_per_μm_eV": 4.72, "direct_absorption_at_589_nm_per_μm": 0, "efficiency_of_an_ideal_solar_cell_0.5_μm_thick_by_direct_absorption_percent": 0.0}, "ground_state": {"method": "r²SCAN", "program": "dft", "energy_above_hull_meV_per_atom": 0, "magnetic_order": "none"}, "notes_on_the_results": {"notes": ["Every transition is moved up by 1.12 eV, which makes the least direct gap 4.12 eV, as in HSE06. That is also its band gap.", "The transition across r²SCAN's least direct gap, at Γ, is weak: its Kane energy 2|p|²/m is 0.18 eV, as a mean over polarisations (0.27 across c and 0.00 along c). That is summed over the 3 transitions within about 0.03 eV of the lowest. The first transition at that point whose mean Kane energy is 1 eV or more lies 0.76 eV higher.", "Some polarisation reaches 1 per μm at 4.19 eV, and at 4.31 eV all of them do, a spread of 0.13 eV. By axis, it is first reached at 4.19 eV across c and 4.31 eV along c.", "Up to 11 eV, the mean ε₂, smoothed by 0.1 eV, has peaks of 8.1 at 5.5 eV, 6.3 at 7.7 eV and 3.1 at 10.1 eV."]}, "run_times": {"this_property": ["HSE06 single point (12 atoms, 4×4×4 k-mesh): 14 s on 16 vCPUs (Intel Xeon).", "r²SCAN single point with independent-particle optics (12 atoms, 5×5×5 k-mesh, 112 bands, k·p interpolation between the k-points): 67 s on 4 vCPUs (Intel Xeon).", "r²SCAN single point with independent-particle optics (12 atoms, 5×5×5 k-mesh, 1 k-point for the optics, 42 empty bands): 33 s on 4 vCPUs (Intel Xeon).", "Together these used 10 vCPU-minutes."]}}